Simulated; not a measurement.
{"formula": "Cs3EuSb2O6", "space_group": "P-3m1", "property": "electric field gradients and quadrupole couplings", "method": {"name": "r²SCAN", "program": "dft", "known_error": "In our tests on 74 crystals, none a known magnet or with a U, 83 quadrupole couplings lay typically 10% from the measured ones, but small ones can be far off, and in four salts with nearly degenerate d orbitals Fe's Mössbauer splittings were mostly 1.6 to 3 times too large."}, "notes": ["The gradients are for atoms at rest. Vzz is the tensor's principal value of largest size. A coupling is the size of eQVzz/h, for the isotope's tabulated quadrupole moment Q (Stone, IAEA, INDC(NDS)-0833, 2021). A site's number counts its element's sites in the structure's order.", "Spin–orbit coupling is left out, which can move the gradients at and beside Eu and Sb. In our tests it moved some heavy elements' by next to nothing, and Bi's in Bi₂Se₃ by over half.", "The gradients are those of the magnetic state, whose order, uneven filling of the orbitals or slight distortion can give a site a gradient or an asymmetry that the structure's symmetry forbids. Where it makes a site's atoms differ, the largest is given. An NQR line leaves out the hyperfine field of that order, which would split it.", "The remaining notes are on the crystal's structure and ground state.", "r²SCAN puts Eu's filled 4f levels too high, which narrows the gap of a compound of divalent Eu or closes it, and its volume can be 5% too small. It also binds trivalent Eu too weakly, by about 0.6 eV for each Eu atom beyond its usual error, in our test against measurement.", "Beside the open 4f shell of trivalent Ce, Eu or Yb, the gap in r²SCAN usually opens at the 4f levels, and was 4 to 8 times too narrow in our tests on five oxides.", "r²SCAN can choose the wrong magnetic order, or give one to a crystal that really has none."], "caution": "The crystal's structure or ground state is in some doubt; see the notes after the results.", "values": {"sites": {"Cs1": {"Vzz_1e21_V_per_m2": -15.7, "asymmetry": 0.0, "isotope": "133Cs", "quadrupole_coupling_size_MHz": 1.3, "highest_NQR_line_MHz": 0.278}, "Cs2": {"Vzz_1e21_V_per_m2": 11.2, "asymmetry": 0.0, "isotope": "133Cs", "quadrupole_coupling_size_MHz": 0.929, "highest_NQR_line_MHz": 0.199}, "Eu": {"Vzz_1e21_V_per_m2": null}, "Sb": {"Vzz_1e21_V_per_m2": -27.6, "asymmetry": 0.0, "Vzz_axis": "along c", "isotope": "121Sb", "quadrupole_coupling_size_MHz": 362, "highest_NQR_line_MHz": 109}, "O": {"Vzz_1e21_V_per_m2": 8.34, "asymmetry": 0.06, "isotope": "17O", "quadrupole_coupling_size_MHz": 5.16, "highest_NQR_line_MHz": 1.55}}}, "structure": {"cell": {"a": 6.334, "c": 7.884}, "sites": [["Cs", "1a", 0, 0, 0], ["Cs", "2d", "1/3", "2/3", 0.3277], ["Eu", "1b", 0, 0, 0.5], ["Sb", "2d", "1/3", "2/3", 0.783], ["O", "6i", 0.1758, 0.8242, 0.671]], "relaxed_in": "r²SCAN", "starting_structure": "a guess, made by putting other elements into another crystal's structure, and relaxing or resizing it with learned potentials"}, "ground_state": {"method": "r²SCAN", "program": "dft", "energy_above_hull_meV_per_atom": 0, "magnetic_order": "ferromagnetic", "kind_of_order_is_decided_in_this_method": false}, "notes_on_the_results": {"notes": ["In 10²¹ V/m², Vzz comes out as +0.93 (asymmetry 0.00) at Eu. That isn't given as a value, since the f shell isn't half full, and this calculation can't be relied on for which of its orbitals are filled.", "By Löwdin's projections, Sb's p orbital along the axis of Vzz holds 0.97 electrons, and the two across it 0.58 each on average. These counts move charge from anions to cations, so they compare only between sites with like neighbours, and to about 0.03 electron. In our tests such counts followed large changes of a gradient, but not always those of about 10%.", "The remaining notes are on the crystal's structure and ground state.", "Its Eu has a moment of about 6 μB, which marks it as trivalent, or nearly so. The real trivalent ion has no moment in its ground state, since its orbital moment, which is left out here, cancels its spin. r²SCAN also puts its one empty majority-spin 4f level at or just above the Fermi level, which closes any real gap or makes it far too narrow.", "The magnetic order is undecided, since the lowest states are too close to rank with confidence."]}, "run_times": {"this_property": ["r²SCAN single point with electric field gradients (12 atoms, 144 k-points, spin-polarised): 99 s on 4 vCPUs (Intel Xeon).", "r²SCAN single point (12 atoms, 144 k-points, spin-polarised): 1.8 min on 4 vCPUs (Intel Xeon).", "Together these used 14 vCPU-minutes."]}}